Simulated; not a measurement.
{"series": "On CaF₂(111), one Ca atom takes one Br after another", "what_changes": "their number", "about": "These values are gathered from the members' own records, and the series may have further members that aren't given here. A pair of members is compared in the methods that have both. The methods disagree on it if two put it in opposite orders, each by more than any stated margin, and it's otherwise too close to tell if one is within that margin. Signs are counted likewise. A percentage is null where the mean size is within the margin. Agreement between methods doesn't show that they're right.", "quantities": [{"quantity": "the energy to take up the last ligand from its acid, in eV", "methods_and_checks": ["A model of a step in thermal atomic layer etching. Materials and reagents are varied systematically, so this pair needn't be a known or workable etch. Each value is the energy of its equation's right side less the left, so a large positive one is a very unfavourable step. What isn't in square brackets is a gas. Each gas is the one written molecule, though some would condense or form dimers, as those of Al and Ga do strongly. Plane-wave PAW DFT, with no zero-point terms. Learned potentials proposed the structures, r²SCAN+rVV10 converged them, and any other method is a single point on those. RPBE has no dispersion term, so can put a state that dispersion binds, as it does a large adsorbed molecule, far too high. This sort missed our check against the temperatures at which chlorosilanes and TiCl₄ begin to etch fluoride powders, which tests only an order. Over 17 cases, the energy of an atom's whole removal from one flat face in r²SCAN+rVV10 put 28 of 38 like pairs (74%) in the measured order, where the mark was 75% and chance gives 50%. Those cases rest on seven slabs, and no other ligand or sort of surface was tested. With two or more ligands on the atom, one search alone can miss a far lower form. "], "members": [{"member": "1", "note": "[surface] + HBr → [Ca with 1 Br] + HF.", "r²SCAN+rVV10": -0.27, "HSE06-D3(BJ)": -0.45, "rev-vdW-DF2": -0.15, "RPBE": -0.01, "ωB97M-V": -0.28}, {"member": "2", "note": "[Ca with 1 Br] + HBr → [Ca with 2 Br] + HF.", "r²SCAN+rVV10": -0.13, "HSE06-D3(BJ)": -0.33, "rev-vdW-DF2": -0.03, "RPBE": 0.13, "ωB97M-V": -0.15}], "agreement": {"margin": 0.03, "all methods but RPBE": {"on_each_member's_sign": {"agree": 1, "disagree": 0, "too_close_to_tell": 1}, "on_each_pair's_order": {"agree": 1, "disagree": 0}}, "all methods": {"on_each_member's_sign": {"agree": 0, "disagree": 1, "too_close_to_tell": 1}, "on_each_pair's_order": {"agree": 1, "disagree": 0}}, "HSE06-D3(BJ) against r²SCAN+rVV10": {"on_each_member's_sign": {"agree": 2, "disagree": 0}, "on_each_pair's_order": {"agree": 1, "disagree": 0}, "mean_difference": -0.19, "mean_absolute_difference_as_percent_of_the_mean_size": 95.0, "mean_absolute_difference_in_changes_between_members_as_percent_of_their_mean_size": 14.3}, "rev-vdW-DF2 against r²SCAN+rVV10": {"on_each_member's_sign": {"agree": 1, "disagree": 0, "too_close_to_tell": 1}, "on_each_pair's_order": {"agree": 1, "disagree": 0}, "mean_difference": 0.11, "mean_absolute_difference_as_percent_of_the_mean_size": 55.0, "mean_absolute_difference_in_changes_between_members_as_percent_of_their_mean_size": 14.3}, "ωB97M-V against r²SCAN+rVV10": {"on_each_member's_sign": {"agree": 2, "disagree": 0}, "on_each_pair's_order": {"agree": 1, "disagree": 0}, "mean_difference": -0.015, "mean_absolute_difference_as_percent_of_the_mean_size": 7.5, "mean_absolute_difference_in_changes_between_members_as_percent_of_their_mean_size": 7.1}, "RPBE against r²SCAN+rVV10": {"on_each_member's_sign": {"agree": 0, "disagree": 1, "too_close_to_tell": 1}, "on_each_pair's_order": {"agree": 1, "disagree": 0}, "mean_difference": 0.26, "mean_absolute_difference_as_percent_of_the_mean_size": 130.0, "mean_absolute_difference_in_changes_between_members_as_percent_of_their_mean_size": 0.0}}}, {"quantity": "the energy for the atom to leave with its ligands, in eV", "methods_and_checks": ["A model of a step in thermal atomic layer etching. Materials and reagents are varied systematically, so this pair needn't be a known or workable etch. Each value is the energy of its equation's right side less the left, so a large positive one is a very unfavourable step. What isn't in square brackets is a gas. Each gas is the one written molecule, though some would condense or form dimers, as those of Al and Ga do strongly. Plane-wave PAW DFT, with no zero-point terms. Learned potentials proposed the structures, r²SCAN+rVV10 converged them, and any other method is a single point on those. RPBE has no dispersion term, so can put a state that dispersion binds, as it does a large adsorbed molecule, far too high. This sort missed our check against the temperatures at which chlorosilanes and TiCl₄ begin to etch fluoride powders, which tests only an order. Over 17 cases, the energy of an atom's whole removal from one flat face in r²SCAN+rVV10 put 28 of 38 like pairs (74%) in the measured order, where the mark was 75% and chance gives 50%. Those cases rest on seven slabs, and no other ligand or sort of surface was tested. With two or more ligands on the atom, one search alone can miss a far lower form. "], "members": [{"member": "1", "note": "[Ca with 1 Br] → [vacancy] + CaFBr.", "r²SCAN+rVV10": 6.43, "HSE06-D3(BJ)": 6.44, "rev-vdW-DF2": 5.81, "RPBE": 4.45, "ωB97M-V": 6.51}, {"member": "2", "note": "[Ca with 2 Br] → [vacancy] + CaBr₂.", "r²SCAN+rVV10": 6.28, "HSE06-D3(BJ)": 6.4, "rev-vdW-DF2": 5.68, "RPBE": 4.11, "ωB97M-V": 6.34}], "agreement": {"margin": 0.03, "all methods but RPBE": {"on_each_member's_sign": {"agree": 2, "disagree": 0}, "on_each_pair's_order": {"agree": 1, "disagree": 0}}, "all methods": {"on_each_member's_sign": {"agree": 2, "disagree": 0}, "on_each_pair's_order": {"agree": 1, "disagree": 0}}, "HSE06-D3(BJ) against r²SCAN+rVV10": {"on_each_member's_sign": {"agree": 2, "disagree": 0}, "on_each_pair's_order": {"agree": 1, "disagree": 0}, "mean_difference": 0.065, "mean_absolute_difference_as_percent_of_the_mean_size": 1.0, "mean_absolute_difference_in_changes_between_members_as_percent_of_their_mean_size": 73.3}, "rev-vdW-DF2 against r²SCAN+rVV10": {"on_each_member's_sign": {"agree": 2, "disagree": 0}, "on_each_pair's_order": {"agree": 1, "disagree": 0}, "mean_difference": -0.61, "mean_absolute_difference_as_percent_of_the_mean_size": 9.6, "mean_absolute_difference_in_changes_between_members_as_percent_of_their_mean_size": 13.3}, "ωB97M-V against r²SCAN+rVV10": {"on_each_member's_sign": {"agree": 2, "disagree": 0}, "on_each_pair's_order": {"agree": 1, "disagree": 0}, "mean_difference": 0.07, "mean_absolute_difference_as_percent_of_the_mean_size": 1.1, "mean_absolute_difference_in_changes_between_members_as_percent_of_their_mean_size": 13.3}, "RPBE against r²SCAN+rVV10": {"on_each_member's_sign": {"agree": 2, "disagree": 0}, "on_each_pair's_order": {"agree": 1, "disagree": 0}, "mean_difference": -2.07, "mean_absolute_difference_as_percent_of_the_mean_size": 32.7, "mean_absolute_difference_in_changes_between_members_as_percent_of_their_mean_size": 126.7}}}, {"quantity": "the energy of the whole removal from this site, in eV", "methods_and_checks": ["A model of a step in thermal atomic layer etching. Materials and reagents are varied systematically, so this pair needn't be a known or workable etch. Each value is the energy of its equation's right side less the left, so a large positive one is a very unfavourable step. What isn't in square brackets is a gas. Each gas is the one written molecule, though some would condense or form dimers, as those of Al and Ga do strongly. Plane-wave PAW DFT, with no zero-point terms. Learned potentials proposed the structures, r²SCAN+rVV10 converged them, and any other method is a single point on those. RPBE has no dispersion term, so can put a state that dispersion binds, as it does a large adsorbed molecule, far too high. This sort missed our check against the temperatures at which chlorosilanes and TiCl₄ begin to etch fluoride powders, which tests only an order. Over 17 cases, the energy of an atom's whole removal from one flat face in r²SCAN+rVV10 put 28 of 38 like pairs (74%) in the measured order, where the mark was 75% and chance gives 50%. Those cases rest on seven slabs, and no other ligand or sort of surface was tested. With two or more ligands on the atom, one search alone can miss a far lower form. "], "members": [{"member": "1", "note": "[surface] + HBr → [vacancy] + CaFBr + HF.", "r²SCAN+rVV10": 6.17, "HSE06-D3(BJ)": 5.99, "rev-vdW-DF2": 5.66, "RPBE": 4.44, "ωB97M-V": 6.23}, {"member": "2", "note": "[surface] + 2 HBr → [vacancy] + CaBr₂ + 2 HF.", "r²SCAN+rVV10": 5.89, "HSE06-D3(BJ)": 5.62, "rev-vdW-DF2": 5.5, "RPBE": 4.23, "ωB97M-V": 5.91}], "agreement": {"margin": 0.03, "all methods but RPBE": {"on_each_member's_sign": {"agree": 2, "disagree": 0}, "on_each_pair's_order": {"agree": 1, "disagree": 0}}, "all methods": {"on_each_member's_sign": {"agree": 2, "disagree": 0}, "on_each_pair's_order": {"agree": 1, "disagree": 0}}, "HSE06-D3(BJ) against r²SCAN+rVV10": {"on_each_member's_sign": {"agree": 2, "disagree": 0}, "on_each_pair's_order": {"agree": 1, "disagree": 0}, "mean_difference": -0.225, "mean_absolute_difference_as_percent_of_the_mean_size": 3.7, "mean_absolute_difference_in_changes_between_members_as_percent_of_their_mean_size": 32.1}, "rev-vdW-DF2 against r²SCAN+rVV10": {"on_each_member's_sign": {"agree": 2, "disagree": 0}, "on_each_pair's_order": {"agree": 1, "disagree": 0}, "mean_difference": -0.45, "mean_absolute_difference_as_percent_of_the_mean_size": 7.5, "mean_absolute_difference_in_changes_between_members_as_percent_of_their_mean_size": 42.9}, "ωB97M-V against r²SCAN+rVV10": {"on_each_member's_sign": {"agree": 2, "disagree": 0}, "on_each_pair's_order": {"agree": 1, "disagree": 0}, "mean_difference": 0.04, "mean_absolute_difference_as_percent_of_the_mean_size": 0.7, "mean_absolute_difference_in_changes_between_members_as_percent_of_their_mean_size": 14.3}, "RPBE against r²SCAN+rVV10": {"on_each_member's_sign": {"agree": 2, "disagree": 0}, "on_each_pair's_order": {"agree": 1, "disagree": 0}, "mean_difference": -1.69, "mean_absolute_difference_as_percent_of_the_mean_size": 28.1, "mean_absolute_difference_in_changes_between_members_as_percent_of_their_mean_size": 25.0}}}, {"quantity": "the energy of the whole removal from the bulk crystal, in eV", "methods_and_checks": ["A model of a step in thermal atomic layer etching. Materials and reagents are varied systematically, so this pair needn't be a known or workable etch. Each value is the energy of its equation's right side less the left, so a large positive one is a very unfavourable step. What isn't in square brackets is a gas. Each gas is the one written molecule, though some would condense or form dimers, as those of Al and Ga do strongly. Plane-wave PAW DFT, with no zero-point terms. Learned potentials proposed the structures, r²SCAN+rVV10 converged them, and any other method is a single point on those. RPBE has no dispersion term, so can put a state that dispersion binds, as it does a large adsorbed molecule, far too high. This sort missed our check against the temperatures at which chlorosilanes and TiCl₄ begin to etch fluoride powders, which tests only an order. Over 17 cases, the energy of an atom's whole removal from one flat face in r²SCAN+rVV10 put 28 of 38 like pairs (74%) in the measured order, where the mark was 75% and chance gives 50%. Those cases rest on seven slabs, and no other ligand or sort of surface was tested. With two or more ligands on the atom, one search alone can miss a far lower form. "], "members": [{"member": "1", "note": "[Ca's share of the crystal] + HBr → CaFBr + HF.", "r²SCAN+rVV10": 4.23, "HSE06-D3(BJ)": 4.11, "rev-vdW-DF2": 3.87, "RPBE": 2.89, "ωB97M-V": 4.17}, {"member": "2", "note": "[Ca's share of the crystal] + 2 HBr → CaBr₂ + 2 HF.", "r²SCAN+rVV10": 3.96, "HSE06-D3(BJ)": 3.74, "rev-vdW-DF2": 3.71, "RPBE": 2.68, "ωB97M-V": 3.85}], "agreement": {"margin": 0.03, "all methods but RPBE": {"on_each_member's_sign": {"agree": 2, "disagree": 0}, "on_each_pair's_order": {"agree": 1, "disagree": 0}}, "all methods": {"on_each_member's_sign": {"agree": 2, "disagree": 0}, "on_each_pair's_order": {"agree": 1, "disagree": 0}}, "HSE06-D3(BJ) against r²SCAN+rVV10": {"on_each_member's_sign": {"agree": 2, "disagree": 0}, "on_each_pair's_order": {"agree": 1, "disagree": 0}, "mean_difference": -0.17, "mean_absolute_difference_as_percent_of_the_mean_size": 4.2, "mean_absolute_difference_in_changes_between_members_as_percent_of_their_mean_size": 37.0}, "rev-vdW-DF2 against r²SCAN+rVV10": {"on_each_member's_sign": {"agree": 2, "disagree": 0}, "on_each_pair's_order": {"agree": 1, "disagree": 0}, "mean_difference": -0.305, "mean_absolute_difference_as_percent_of_the_mean_size": 7.4, "mean_absolute_difference_in_changes_between_members_as_percent_of_their_mean_size": 40.7}, "ωB97M-V against r²SCAN+rVV10": {"on_each_member's_sign": {"agree": 2, "disagree": 0}, "on_each_pair's_order": {"agree": 1, "disagree": 0}, "mean_difference": -0.085, "mean_absolute_difference_as_percent_of_the_mean_size": 2.1, "mean_absolute_difference_in_changes_between_members_as_percent_of_their_mean_size": 18.5}, "RPBE against r²SCAN+rVV10": {"on_each_member's_sign": {"agree": 2, "disagree": 0}, "on_each_pair's_order": {"agree": 1, "disagree": 0}, "mean_difference": -1.31, "mean_absolute_difference_as_percent_of_the_mean_size": 32.0, "mean_absolute_difference_in_changes_between_members_as_percent_of_their_mean_size": 22.2}}}, {"quantity": "the energy to take up the last ligand from another reagent, in eV", "methods_and_checks": ["A model of a step in thermal atomic layer etching. Materials and reagents are varied systematically, so this pair needn't be a known or workable etch. Each value is the energy of its equation's right side less the left, so a large positive one is a very unfavourable step. What isn't in square brackets is a gas. Each gas is the one written molecule, though some would condense or form dimers, as those of Al and Ga do strongly. Plane-wave PAW DFT, with no zero-point terms. Learned potentials proposed the structures, r²SCAN+rVV10 converged them, and any other method is a single point on those. RPBE has no dispersion term, so can put a state that dispersion binds, as it does a large adsorbed molecule, far too high. This sort missed our check against the temperatures at which chlorosilanes and TiCl₄ begin to etch fluoride powders, which tests only an order. Over 17 cases, the energy of an atom's whole removal from one flat face in r²SCAN+rVV10 put 28 of 38 like pairs (74%) in the measured order, where the mark was 75% and chance gives 50%. Those cases rest on seven slabs, and no other ligand or sort of surface was tested. With two or more ligands on the atom, one search alone can miss a far lower form. "], "members": [{"member": "1", "note": "[surface] + SiBr₄ → [Ca with 1 Br] + SiFBr₃.", "r²SCAN+rVV10": -0.81, "HSE06-D3(BJ)": -0.85, "rev-vdW-DF2": -0.63, "RPBE": -0.46, "ωB97M-V": -0.81}, {"member": "2", "note": "[Ca with 1 Br] + SiBr₄ → [Ca with 2 Br] + SiFBr₃.", "r²SCAN+rVV10": -0.68, "HSE06-D3(BJ)": -0.73, "rev-vdW-DF2": -0.51, "RPBE": -0.33, "ωB97M-V": -0.69}], "agreement": {"margin": 0.03, "all methods but RPBE": {"on_each_member's_sign": {"agree": 2, "disagree": 0}, "on_each_pair's_order": {"agree": 1, "disagree": 0}}, "all methods": {"on_each_member's_sign": {"agree": 2, "disagree": 0}, "on_each_pair's_order": {"agree": 1, "disagree": 0}}, "HSE06-D3(BJ) against r²SCAN+rVV10": {"on_each_member's_sign": {"agree": 2, "disagree": 0}, "on_each_pair's_order": {"agree": 1, "disagree": 0}, "mean_difference": -0.045, "mean_absolute_difference_as_percent_of_the_mean_size": 6.0, "mean_absolute_difference_in_changes_between_members_as_percent_of_their_mean_size": 7.7}, "rev-vdW-DF2 against r²SCAN+rVV10": {"on_each_member's_sign": {"agree": 2, "disagree": 0}, "on_each_pair's_order": {"agree": 1, "disagree": 0}, "mean_difference": 0.175, "mean_absolute_difference_as_percent_of_the_mean_size": 23.5, "mean_absolute_difference_in_changes_between_members_as_percent_of_their_mean_size": 7.7}, "ωB97M-V against r²SCAN+rVV10": {"on_each_member's_sign": {"agree": 2, "disagree": 0}, "on_each_pair's_order": {"agree": 1, "disagree": 0}, "mean_difference": -0.005, "mean_absolute_difference_as_percent_of_the_mean_size": 0.7, "mean_absolute_difference_in_changes_between_members_as_percent_of_their_mean_size": 7.7}, "RPBE against r²SCAN+rVV10": {"on_each_member's_sign": {"agree": 2, "disagree": 0}, "on_each_pair's_order": {"agree": 1, "disagree": 0}, "mean_difference": 0.35, "mean_absolute_difference_as_percent_of_the_mean_size": 47.0, "mean_absolute_difference_in_changes_between_members_as_percent_of_their_mean_size": 0.0}}}, {"quantity": "the energy of the whole removal from this site by that reagent, in eV", "methods_and_checks": ["A model of a step in thermal atomic layer etching. Materials and reagents are varied systematically, so this pair needn't be a known or workable etch. Each value is the energy of its equation's right side less the left, so a large positive one is a very unfavourable step. What isn't in square brackets is a gas. Each gas is the one written molecule, though some would condense or form dimers, as those of Al and Ga do strongly. Plane-wave PAW DFT, with no zero-point terms. Learned potentials proposed the structures, r²SCAN+rVV10 converged them, and any other method is a single point on those. RPBE has no dispersion term, so can put a state that dispersion binds, as it does a large adsorbed molecule, far too high. This sort missed our check against the temperatures at which chlorosilanes and TiCl₄ begin to etch fluoride powders, which tests only an order. Over 17 cases, the energy of an atom's whole removal from one flat face in r²SCAN+rVV10 put 28 of 38 like pairs (74%) in the measured order, where the mark was 75% and chance gives 50%. Those cases rest on seven slabs, and no other ligand or sort of surface was tested. With two or more ligands on the atom, one search alone can miss a far lower form. "], "members": [{"member": "1", "note": "[surface] + SiBr₄ → [vacancy] + CaFBr + SiFBr₃.", "r²SCAN+rVV10": 5.62, "HSE06-D3(BJ)": 5.59, "rev-vdW-DF2": 5.18, "RPBE": 3.98, "ωB97M-V": 5.7}, {"member": "2", "note": "[surface] + 2 SiBr₄ → [vacancy] + CaBr₂ + 2 SiFBr₃.", "r²SCAN+rVV10": 4.79, "HSE06-D3(BJ)": 4.82, "rev-vdW-DF2": 4.54, "RPBE": 3.32, "ωB97M-V": 4.84}], "agreement": {"margin": 0.03, "all methods but RPBE": {"on_each_member's_sign": {"agree": 2, "disagree": 0}, "on_each_pair's_order": {"agree": 1, "disagree": 0}}, "all methods": {"on_each_member's_sign": {"agree": 2, "disagree": 0}, "on_each_pair's_order": {"agree": 1, "disagree": 0}}, "HSE06-D3(BJ) against r²SCAN+rVV10": {"on_each_member's_sign": {"agree": 2, "disagree": 0}, "on_each_pair's_order": {"agree": 1, "disagree": 0}, "mean_difference": 0.0, "mean_absolute_difference_as_percent_of_the_mean_size": 0.6, "mean_absolute_difference_in_changes_between_members_as_percent_of_their_mean_size": 7.2}, "rev-vdW-DF2 against r²SCAN+rVV10": {"on_each_member's_sign": {"agree": 2, "disagree": 0}, "on_each_pair's_order": {"agree": 1, "disagree": 0}, "mean_difference": -0.345, "mean_absolute_difference_as_percent_of_the_mean_size": 6.6, "mean_absolute_difference_in_changes_between_members_as_percent_of_their_mean_size": 22.9}, "ωB97M-V against r²SCAN+rVV10": {"on_each_member's_sign": {"agree": 2, "disagree": 0}, "on_each_pair's_order": {"agree": 1, "disagree": 0}, "mean_difference": 0.065, "mean_absolute_difference_as_percent_of_the_mean_size": 1.2, "mean_absolute_difference_in_changes_between_members_as_percent_of_their_mean_size": 3.6}, "RPBE against r²SCAN+rVV10": {"on_each_member's_sign": {"agree": 2, "disagree": 0}, "on_each_pair's_order": {"agree": 1, "disagree": 0}, "mean_difference": -1.56, "mean_absolute_difference_as_percent_of_the_mean_size": 29.9, "mean_absolute_difference_in_changes_between_members_as_percent_of_their_mean_size": 20.5}}}]}